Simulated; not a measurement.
{"formula": "NiInCr4S8", "space_group": "F-43m", "property": "magnetic ordering temperature, exchange couplings and magnons", "method": {"name": "r²SCAN linear response, with a classical Monte Carlo", "program": "The DFT code and UppASD 6.0.2"}, "notes": ["These values belong to the calculated collinear order, which may well not be the real one, and another order would have others.", "The spins are turned slightly, with all the electrons free to relax, and the energy is mapped on E = −Σ J e·e over pairs of unit vectors, so a positive J favours parallel spins.", "The model leaves out anisotropy, which can hold a collinear order against a small gain.", "The Curie–Weiss temperature is much rougher than an ordering temperature, and can have the wrong sign where couplings compete.", "A coupling's neighbours are the number of such pairs that an atom of its first site has, on average.", "The remaining notes are on the crystal's structure and ground state.", "r²SCAN's large moments can open a gap in a chalcogenide or pnictide of Fe, Co or Ni that is really a metal, as FeSe is, though a real gap may also be over twice as wide.", "r²SCAN can choose the wrong magnetic order, or give one to a crystal that really has none."], "caution": "Some of these results are doubtful; see the notes after them.", "structure": {"cell": {"a": 10.04}, "sites": [["Ni", "4a", 0, 0, 0], ["In", "4c", 0.25, 0.25, 0.25], ["Cr", "16e", 0.6307, 0.6307, 0.6307], ["S", "16e", 0.3898, 0.3898, 0.3898], ["S", "16e", 0.8694, 0.8694, 0.8694]], "relaxed_in": "r²SCAN", "starting_structure": "a calculated one, made by putting other elements into a structure from the Materials Project or the Crystallography Open Database and relaxing it with the learned potential PET-OMat"}, "values": {"neel_temperature_K": null, "mean_field_temperature_K": null, "curie_weiss_temperature_K": -59, "model_keeps_the_order": false, "magnon_bandwidth_meV": null, "mean_spins_with_what_they_induce_μB": {"Ni": 1.04, "Cr": 2.94}, "chief_couplings": [{"pair": "Cr–Cr", "distance_Å": 3.39, "neighbours": 2, "spins": "opposed", "J_meV": -9.1}, {"pair": "Cr–Cr", "distance_Å": 3.39, "neighbours": 1, "spins": "parallel", "J_meV": 3.9}, {"pair": "Cr–Cr", "distance_Å": 3.71, "neighbours": 3, "spins": "parallel", "J_meV": 8.6}, {"pair": "Cr–Cr", "distance_Å": 6.15, "neighbours": 4, "spins": "opposed", "J_meV": -0.23}, {"pair": "Cr–Cr", "distance_Å": 6.15, "neighbours": 4, "spins": "opposed", "J_meV": 0.21}, {"pair": "Cr–Cr", "distance_Å": 6.15, "neighbours": 4, "spins": "parallel", "J_meV": -0.07}, {"pair": "Cr–Cr", "distance_Å": 7.1, "neighbours": 8, "spins": "half opposed", "J_meV": -1.1}, {"pair": "Cr–Cr", "distance_Å": 7.1, "neighbours": 4, "spins": "opposed", "J_meV": -0.6}, {"pair": "Cr–Cr", "distance_Å": 7.87, "neighbours": 2, "spins": "parallel", "J_meV": 0.7}, {"pair": "Cr–Cr", "distance_Å": 7.87, "neighbours": 4, "spins": "parallel", "J_meV": 0.1}, {"pair": "Ni–Cr", "distance_Å": 4.15, "neighbours": 8, "spins": "opposed", "J_meV": -13.9}, {"pair": "Ni–Cr", "distance_Å": 4.15, "neighbours": 4, "spins": "parallel", "J_meV": 4.2}, {"pair": "Ni–Cr", "distance_Å": 6.6, "neighbours": 4, "spins": "parallel", "J_meV": -0.9}, {"pair": "Ni–Cr", "distance_Å": 6.6, "neighbours": 8, "spins": "opposed", "J_meV": 0.1}]}, "ground_state": {"method": "r²SCAN", "program": "dft", "energy_above_hull_meV_per_atom": 0, "magnetic_order": "antiferromagnetic"}, "notes_on_the_results": {"notes": ["In this calculation it is an insulator.", "All of one atom's couplings add up to: Ni +125, Cr +81.8 meV. In such a sum each counts as positive where it favours this order. The model fades them out between 7 and 14 Å, and each sum is of the faded ones, though the chief couplings are given whole. Pairs that the crystal's symmetry relates have different couplings in this order, which no Heisenberg model on a rigid lattice would give. One cause may be that the order strains the cell, so that the pairs' lengths differ from those listed by up to 0.12 Å. The couplings are therefore averaged for all but the magnons, and then add up to: Ni +33.0, Cr +44.1 meV. In the model, parallel spins lie 40 meV per spin above this order, with the structure held.", "Cooled in UppASD, the model ends in a spiral or canted state, 1.1 meV per spin below this order. That gain is 4.8% of the cooled state's energy. In that state the Ni–Cr pairs at 4.15 Å that are parallel in this order have a mean cosine of −0.85, and the Ni–Cr pairs at 4.15 Å that are opposed in this order have a mean cosine of −0.49.", "In a classical Monte Carlo (UppASD) the cooled state orders at 89 K, against 186 K in mean field. Since that state isn't the collinear order that was calculated, neither of its temperatures is given as a value. Couplings from small turns may not hold so far from the calculated order, so they suggest only that turning some spins would lower it.", "The response is on a k-mesh of 64 points, with a smearing of 0.05 eV.", "With the same couplings, quantum spins that all had one S would have mean-field and Curie–Weiss temperatures (S + 1)/S times as large as these classical ones. But the model's moments differ in size, and if the real spins do too, no such factor holds.", "For Cr, Mn, Fe and Ni, r²SCAN's couplings are usually too strong (judging by Alaei et al., arXiv:2504.15764). Classical spins order too low, which partly hides that in the temperature.", "The remaining notes are on the crystal's structure and ground state.", "In its magnetic order, a distortion strains the crystal by up to 2.1% and shifts atoms by up to 0.08 Å, which is averaged out in the structure that is given."]}, "run_times": {"this_property": ["r²SCAN single point (28 atoms, 36 k-points, spin-polarised, light settings): 23 s on 4 vCPUs (AMD EPYC).", "r²SCAN single point with exchange couplings (28 atoms, 64 k-points, spin-polarised): 8.9 min on 16 vCPUs (Intel Xeon).", "UppASD, classical Heisenberg Monte Carlo temperature scan with the model's ground state and spin waves (10 spins and 1,146 couplings per cell, supercells of some thousands of spins): 2.8 min on 2 vCPUs (AMD EPYC).", "Together these used 2.5 vCPU-hours."]}}